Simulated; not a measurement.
{"material": "amorphous Nb₂Sr₂O₇ on 4H-SiC", "family": "amorphous insulators on GaN and silicon carbide", "design": {"channel": "4H-SiC", "host": "Sr", "guest": "Nb", "share": 0.5, "nitrogen": 0}, "what": "one periodic stack of amorphous Nb₂Sr₂O₇ and 4H-SiC(0001), with two interfaces", "formula": "Nb16Sr16C120H24O68Si120", "method": "Quenched from the melt with the learned potential PET-MAD, and partly relaxed in r²SCAN with the channel's inner planes held. The barriers use this stack's line-up, HSE06 edges for the channel, and dielectric-dependent PBE0 edges for the vibrating glass. The channel is two mirrored halves, whose backs are capped with hydrogen and face each other across a gap.", "check_against_measurements": {"summary": "Barriers for holes were compared with 18 photoemission values from three groups, mostly of simple oxides on GaN. A change of insulator within one group's values was 0.63 eV off, against 1.03 eV for predicting no change, but among the metal oxides alone it was hardly better than predicting no change. Barriers for electrons failed the same check (1.6 eV off, no better than no change), and oxynitrides, the interface's own dipole and the other properties are unchecked.", "properties": {"barrier for holes": {"bar": "missed, with an error in a change of 0.63 eV, where 0.5 was allowed and predicting no change gives 1.03", "least_change_taken_as_resolved": "0.65 eV"}}, "failed": {"barrier for electrons": "an error in a change of 1.63 eV, against a bar of 0.50 and 1.60 for predicting no change"}}, "known_limit": "Against 12 measured cases on GaN and SiC, ten of this method's conduction edges were within about 0.8 eV, as often high as low. MgO's was about 3 eV too low, and that of an oxide of Al and Ti 1.5 eV too high. So a change in the barrier for electrons between insulators was no better than predicting none.", "caveats": ["By our own rule, a cell is partly crystallised if its cations' strongest Bragg peak is over half a perfect crystal's. Glassy ones have 0.15 to 0.4 of it, and some lie between.", "The hybrid's gaps of these glasses can miss those of real films by about 2 eV either way. Silica's is 9.9 eV against a measured 8.9 (Afanas'ev and Stesmans, 2000), and MgO's barriers on GaN are 2.3 eV for holes and 0.1 for electrons, against a measured 1.2 and 2.8 (Supardan and colleagues, 2019)."], "quench_ps": 13.8, "partly_crystallised": false, "strongest_bragg_peak_of_the_cations": 0.394, "barriers_ev": {"electrons": -0.561, "holes": 3.328}, "r2scan_gap_at_one_k_point_ev": 1.002, "largest_force_left_ev_angstrom": 0.057, "structure_from_learned_potential": {"lattice_angstrom": [[9.228, 5.328, 0.0], [-9.228, 5.328, 0.0], [0.0, 0.0, 47.57]], "sites_fractional": [["Si", 0.0023, 0.505, 0.5767], ["Si", 0.1669, 0.8368, 0.5738], ["Si", 0.994, 0.0037, 0.5784], ["Si", 0.1692, 0.3391, 0.577], ["Si", 0.3307, 0.6666, 0.5747], ["Si", 0.3354, 0.1677, 0.5766], ["Si", 0.4985, 0.5004, 0.5768], ["Si", 0.6669, 0.8382, 0.5771], ["Si", 0.4994, 0.002, 0.5745], ["Si", 0.6634, 0.3311, 0.5758], ["Si", 0.8365, 0.6701, 0.5777], ["Si", 0.8356, 0.172, 0.5745], ["C", 0.1654, 0.669, 0.5618], ["C", 0.3336, 0.0029, 0.5619], ["C", 0.1662, 0.1683, 0.5651], ["C", 0.333, 0.5011, 0.5622], ["C", 0.4998, 0.8342, 0.563], ["C", 0.4988, 0.3334, 0.5627], ["C", 0.669, 0.6706, 0.5645], ["C", 0.8318, 0.0026, 0.5627], ["C", 0.6672, 0.1679, 0.5619], ["C", 0.8327, 0.5014, 0.5641], ["C", 0.9983, 0.838, 0.5634], ["C", 0.0029, 0.3386, 0.5629], ["Si", 0.1661, 0.6665, 0.5227], ["Si", 0.3334, 0.0009, 0.5227], ["Si", 0.1665, 0.1669, 0.5241], ["Si", 0.3331, 0.4997, 0.5231], ["Si", 0.5003, 0.8333, 0.5232], ["Si", 0.4995, 0.3332, 0.5233], ["Si", 0.6674, 0.6676, 0.524], ["Si", 0.833, 0.9999, 0.5232], ["Si", 0.6668, 0.1669, 0.5227], ["Si", 0.8332, 0.5004, 0.5237], ["Si", 0.9989, 0.8343, 0.5236], ["Si", 0.0009, 0.3347, 0.5233], ["C", 0.1667, 0.5, 0.51], ["C", 0.3333, 0.8333, 0.51], ["C", 0.1667, 1.0, 0.51], ["C", 0.3333, 0.3333, 0.51], ["C", 0.5, 0.6667, 0.51], ["C", 0.5, 0.1667, 0.51], ["C", 0.6667, 0.5, 0.51], ["C", 0.8333, 0.8333, 0.51], ["C", 0.6667, 1.0, 0.51], ["C", 0.8333, 0.3333, 0.51], ["C", 0.0, 0.6667, 0.51], ["C", 0.0, 0.1667, 0.51], ["Si", 0.1667, 0.5, 0.4702], ["Si", 0.3333, 0.8333, 0.4702], ["Si", 0.1667, 1.0, 0.4702], ["Si", 0.3333, 0.3333, 0.4702], ["Si", 0.5, 0.6667, 0.4702], ["Si", 0.5, 0.1667, 0.4702], ["Si", 0.6667, 0.5, 0.4702], ["Si", 0.8333, 0.8333, 0.4702], ["Si", 0.6667, 1.0, 0.4702], ["Si", 0.8333, 0.3333, 0.4702], ["Si", 0.0, 0.6667, 0.4702], ["Si", 0.0, 0.1667, 0.4702], ["C", 0.1667, 0.6667, 0.457], ["C", 0.3333, 0.0, 0.457], ["C", 0.1667, 0.1667, 0.457], ["C", 0.3333, 0.5, 0.457], ["C", 0.5, 0.8333, 0.457], ["C", 0.5, 0.3333, 0.457], ["C", 0.6667, 0.6667, 0.457], ["C", 0.8333, 0.0, 0.457], ["C", 0.6667, 0.1667, 0.457], ["C", 0.8333, 0.5, 0.457], ["C", 0.0, 0.8333, 0.457], ["C", 0.0, 0.3333, 0.457], ["Si", 0.1667, 0.6667, 0.4173], ["Si", 0.3333, 0.0, 0.4173], ["Si", 0.1667, 0.1667, 0.4173], ["Si", 0.3333, 0.5, 0.4173], ["Si", 0.5, 0.8333, 0.4173], ["Si", 0.5, 0.3333, 0.4173], ["Si", 0.6667, 0.6667, 0.4173], ["Si", 0.8333, 0.0, 0.4173], ["Si", 0.6667, 0.1667, 0.4173], ["Si", 0.8333, 0.5, 0.4173], ["Si", 0.0, 0.8333, 0.4173], ["Si", 0.0, 0.3333, 0.4173], ["C", 1.0, 0.5, 0.4042], ["C", 0.1667, 0.8333, 0.4042], ["C", 0.0, 0.0, 0.4042], ["C", 0.1667, 0.3333, 0.4042], ["C", 0.3333, 0.6667, 0.4042], ["C", 0.3333, 0.1667, 0.4042], ["C", 0.5, 0.5, 0.4042], ["C", 0.6667, 0.8333, 0.4042], ["C", 0.5, 1.0, 0.4042], ["C", 0.6667, 0.3333, 0.4042], ["C", 0.8333, 0.6667, 0.4042], ["C", 0.8333, 0.1667, 0.4042], ["Si", 1.0, 0.5, 0.3644], ["Si", 0.1667, 0.8333, 0.3644], ["Si", 0.0, 0.0, 0.3644], ["Si", 0.1667, 0.3333, 0.3644], ["Si", 0.3333, 0.6667, 0.3644], ["Si", 0.3333, 0.1667, 0.3644], ["Si", 0.5, 0.5, 0.3644], ["Si", 0.6667, 0.8333, 0.3644], ["Si", 0.5, 1.0, 0.3644], ["Si", 0.6667, 0.3333, 0.3644], ["Si", 0.8333, 0.6667, 0.3644], ["Si", 0.8333, 0.1667, 0.3644], ["C", 0.1667, 0.6667, 0.3511], ["C", 0.3333, 0.0, 0.3511], ["C", 0.1667, 0.1667, 0.3511], ["C", 0.3333, 0.5, 0.3511], ["C", 0.5, 0.8333, 0.3511], ["C", 0.5, 0.3333, 0.3511], ["C", 0.6667, 0.6667, 0.3511], ["C", 0.8333, 0.0, 0.3511], ["C", 0.6667, 0.1667, 0.3511], ["C", 0.8333, 0.5, 0.3511], ["C", 0.0, 0.8333, 0.3511], ["C", 0.0, 0.3333, 0.3511], ["H", 0.1667, 0.6667, 0.3286], ["H", 0.3333, 0.0, 0.3286], ["H", 0.1667, 0.1667, 0.3286], ["H", 0.3333, 0.5, 0.3286], ["H", 0.5, 0.8333, 0.3286], ["H", 0.5, 0.3333, 0.3286], ["H", 0.6667, 0.6667, 0.3286], ["H", 0.8333, 0.0, 0.3286], ["H", 0.6667, 0.1667, 0.3286], ["H", 0.8333, 0.5, 0.3286], ["H", 0.0, 0.8333, 0.3286], ["H", 0.0, 0.3333, 0.3286], ["Si", 0.003, 0.5051, 0.9981], ["Si", 0.1751, 0.833, 0.9989], ["Si", 0.0035, 0.9996, 0.0013], ["Si", 0.1614, 0.3289, 0.9987], ["Si", 0.3334, 0.6637, 0.9983], ["Si", 0.334, 0.1667, 0.0009], ["Si", 0.4985, 0.4987, 0.0007], ["Si", 0.6675, 0.8351, 0.9998], ["Si", 0.5013, 0.0039, 0.9985], ["Si", 0.6669, 0.336, 0.9986], ["Si", 0.8298, 0.6647, 0.9998], ["Si", 0.8356, 0.1664, 0.9998], ["C", 0.1698, 0.6663, 0.0131], ["C", 0.3367, 0.0019, 0.0134], ["C", 0.1676, 0.1659, 0.0135], ["C", 0.3315, 0.4972, 0.0128], ["C", 0.5007, 0.8356, 0.0116], ["C", 0.5014, 0.3336, 0.0133], ["C", 0.6654, 0.6679, 0.0131], ["C", 0.8349, 0.9994, 0.0136], ["C", 0.668, 0.1691, 0.0118], ["C", 0.8323, 0.5002, 0.0125], ["C", 0.0016, 0.8305, 0.0121], ["C", 0.9987, 0.3347, 0.0127], ["Si", 0.1672, 0.6662, 0.0524], ["Si", 0.3341, 0.0, 0.0528], ["Si", 0.1669, 0.1668, 0.053], ["Si", 0.3324, 0.4994, 0.0524], ["Si", 0.4997, 0.8338, 0.0522], ["Si", 0.5005, 0.3333, 0.0529], ["Si", 0.6664, 0.6671, 0.0529], ["Si", 0.8336, 1.0, 0.0531], ["Si", 0.6668, 0.1675, 0.0523], ["Si", 0.8332, 0.4997, 0.0524], ["Si", 0.0004, 0.8323, 0.0524], ["Si", 1.0, 0.3341, 0.0523], ["C", 0.1667, 0.5, 0.066], ["C", 0.3333, 0.8333, 0.066], ["C", 0.1667, 1.0, 0.066], ["C", 0.3333, 0.3333, 0.066], ["C", 0.5, 0.6667, 0.066], ["C", 0.5, 0.1667, 0.066], ["C", 0.6667, 0.5, 0.066], ["C", 0.8333, 0.8333, 0.066], ["C", 0.6667, 1.0, 0.066], ["C", 0.8333, 0.3333, 0.066], ["C", 0.0, 0.6667, 0.066], ["C", 0.0, 0.1667, 0.066], ["Si", 0.1667, 0.5, 0.1059], ["Si", 0.3333, 0.8333, 0.1059], ["Si", 0.1667, 1.0, 0.1059], ["Si", 0.3333, 0.3333, 0.1059], ["Si", 0.5, 0.6667, 0.1059], ["Si", 0.5, 0.1667, 0.1059], ["Si", 0.6667, 0.5, 0.1059], ["Si", 0.8333, 0.8333, 0.1059], ["Si", 0.6667, 1.0, 0.1059], ["Si", 0.8333, 0.3333, 0.1059], ["Si", 0.0, 0.6667, 0.1059], ["Si", 0.0, 0.1667, 0.1059], ["C", 0.1667, 0.6667, 0.1191], ["C", 0.3333, 0.0, 0.1191], ["C", 0.1667, 0.1667, 0.1191], ["C", 0.3333, 0.5, 0.1191], ["C", 0.5, 0.8333, 0.1191], ["C", 0.5, 0.3333, 0.1191], ["C", 0.6667, 0.6667, 0.1191], ["C", 0.8333, 0.0, 0.1191], ["C", 0.6667, 0.1667, 0.1191], ["C", 0.8333, 0.5, 0.1191], ["C", 0.0, 0.8333, 0.1191], ["C", 0.0, 0.3333, 0.1191], ["Si", 0.1667, 0.6667, 0.1588], ["Si", 0.3333, 0.0, 0.1588], ["Si", 0.1667, 0.1667, 0.1588], ["Si", 0.3333, 0.5, 0.1588], ["Si", 0.5, 0.8333, 0.1588], ["Si", 0.5, 0.3333, 0.1588], ["Si", 0.6667, 0.6667, 0.1588], ["Si", 0.8333, 0.0, 0.1588], ["Si", 0.6667, 0.1667, 0.1588], ["Si", 0.8333, 0.5, 0.1588], ["Si", 0.0, 0.8333, 0.1588], ["Si", 0.0, 0.3333, 0.1588], ["C", 1.0, 0.5, 0.1719], ["C", 0.1667, 0.8333, 0.1719], ["C", 0.0, 0.0, 0.1719], ["C", 0.1667, 0.3333, 0.1719], ["C", 0.3333, 0.6667, 0.1719], ["C", 0.3333, 0.1667, 0.1719], ["C", 0.5, 0.5, 0.1719], ["C", 0.6667, 0.8333, 0.1719], ["C", 0.5, 1.0, 0.1719], ["C", 0.6667, 0.3333, 0.1719], ["C", 0.8333, 0.6667, 0.1719], ["C", 0.8333, 0.1667, 0.1719], ["Si", 1.0, 0.5, 0.2117], ["Si", 0.1667, 0.8333, 0.2117], ["Si", 0.0, 0.0, 0.2117], ["Si", 0.1667, 0.3333, 0.2117], ["Si", 0.3333, 0.6667, 0.2117], ["Si", 0.3333, 0.1667, 0.2117], ["Si", 0.5, 0.5, 0.2117], ["Si", 0.6667, 0.8333, 0.2117], ["Si", 0.5, 1.0, 0.2117], ["Si", 0.6667, 0.3333, 0.2117], ["Si", 0.8333, 0.6667, 0.2117], ["Si", 0.8333, 0.1667, 0.2117], ["C", 0.1667, 0.6667, 0.225], ["C", 0.3333, 0.0, 0.225], ["C", 0.1667, 0.1667, 0.225], ["C", 0.3333, 0.5, 0.225], ["C", 0.5, 0.8333, 0.225], ["C", 0.5, 0.3333, 0.225], ["C", 0.6667, 0.6667, 0.225], ["C", 0.8333, 0.0, 0.225], ["C", 0.6667, 0.1667, 0.225], ["C", 0.8333, 0.5, 0.225], ["C", 0.0, 0.8333, 0.225], ["C", 0.0, 0.3333, 0.225], ["H", 0.1667, 0.6667, 0.2475], ["H", 0.3333, 0.0, 0.2475], ["H", 0.1667, 0.1667, 0.2475], ["H", 0.3333, 0.5, 0.2475], ["H", 0.5, 0.8333, 0.2475], ["H", 0.5, 0.3333, 0.2475], ["H", 0.6667, 0.6667, 0.2475], ["H", 0.8333, 0.0, 0.2475], ["H", 0.6667, 0.1667, 0.2475], ["H", 0.8333, 0.5, 0.2475], ["H", 0.0, 0.8333, 0.2475], ["H", 0.0, 0.3333, 0.2475], ["Nb", 0.8761, 0.5941, 0.7098], ["O", 0.8568, 0.6754, 0.6128], ["O", 0.5946, 0.8711, 0.8942], ["Sr", 0.313, 0.4642, 0.9355], ["O", 0.4994, 0.322, 0.9182], ["O", 0.8678, 0.6063, 0.6688], ["Sr", 0.8656, 0.3413, 0.9323], ["Sr", 0.4777, 0.3383, 0.7081], ["O", 0.2063, 0.1425, 0.7084], ["Nb", 0.1917, 0.5055, 0.6383], ["O", 0.7959, 0.9885, 0.7277], ["O", 0.6941, 0.9846, 0.7842], ["O", 0.5088, 0.4959, 0.9663], ["O", 0.4912, 0.8251, 0.7134], ["O", 0.032, 0.5729, 0.7122], ["O", 0.6377, 0.0523, 0.844], ["O", 0.1697, 0.6802, 0.6537], ["O", 0.8614, 0.0459, 0.8593], ["O", 0.0452, 0.2581, 0.7481], ["O", 0.5333, 0.2507, 0.7513], ["Sr", 0.935, 0.2783, 0.7059], ["O", 0.6705, 0.8573, 0.6121], ["O", 0.6494, 0.3073, 0.6097], ["O", 0.3433, 0.6591, 0.9645], ["O", 0.1169, 0.5325, 0.8424], ["Nb", 0.7267, 0.364, 0.7593], ["Sr", 0.6378, 0.6032, 0.6466], ["Sr", 0.6537, 0.2959, 0.8457], ["O", 0.6752, 0.1012, 0.6517], ["Nb", 0.8484, 0.9845, 0.9437], ["O", 0.7863, 0.2257, 0.7529], ["Sr", 0.3654, 0.8082, 0.9275], ["O", 0.5031, 0.0214, 0.9632], ["O", 0.0036, 0.9922, 0.7638], ["Nb", 0.7561, 0.9918, 0.8237], ["O", 0.9111, 0.6419, 0.8511], ["Nb", 0.4538, 0.3823, 0.8803], ["O", 0.6168, 0.1441, 0.9063], ["Nb", 0.9038, 0.1052, 0.7655], ["O", 0.5694, 0.577, 0.9113], ["O", 0.8799, 0.347, 0.8739], ["Nb", 0.6627, 0.8242, 0.7063], ["O", 0.3186, 0.6592, 0.6086], ["Nb", 0.4544, 0.1404, 0.9381], ["O", 0.4918, 0.007, 0.6085], ["Nb", 0.121, 0.9894, 0.733], ["Sr", 0.8232, 0.374, 0.6455], ["O", 0.8075, 0.6541, 0.9648], ["O", 0.354, 0.5578, 0.6592], ["O", 0.8321, 0.1478, 0.9656], ["O", 0.1614, 0.8373, 0.6081], ["Nb", 0.8026, 0.0356, 0.6376], ["Sr", 0.8085, 0.645, 0.8068], ["O", 0.9412, 0.1435, 0.8057], ["Sr", 0.2461, 0.8031, 0.6987], ["O", 0.7298, 0.3892, 0.7977], ["O", 0.3444, 0.1671, 0.9661], ["Nb", 0.0366, 0.7368, 0.6385], ["Sr", 0.0235, 0.7657, 0.9326], ["O", 0.0007, 0.5188, 0.9647], ["O", 0.0132, 0.5154, 0.6113], ["O", 0.5956, 0.5, 0.8542], ["O", 0.124, 0.6465, 0.8997], ["O", 0.8455, 0.1798, 0.609], ["O", 0.1472, 0.3115, 0.9655], ["Sr", 0.4573, 0.8286, 0.6441], ["O", 0.6529, 0.6441, 0.7084], ["O", 0.8622, 0.1174, 0.9128], ["O", 0.74, 0.3909, 0.7106], ["O", 0.8051, 0.5358, 0.9137], ["O", 0.3438, 0.1569, 0.6119], ["O", 0.083, 0.89, 0.6594], ["O", 0.6573, 0.3393, 0.9627], ["O", 0.2835, 0.3884, 0.8825], ["Sr", 0.0748, 0.2914, 0.8523], ["O", 0.3855, 0.0067, 0.6626], ["Nb", 0.0072, 0.5537, 0.8686], ["O", 0.0437, 0.3877, 0.6622], ["Sr", 0.7465, 0.7407, 0.8761], ["O", 0.4931, 0.494, 0.6099], ["O", 0.9349, 0.104, 0.6654], ["O", 0.1712, 0.3517, 0.6119], ["Nb", 0.66, 0.5152, 0.9379], ["Sr", 0.527, 0.0064, 0.7526], ["O", 0.9959, 0.8188, 0.7142], ["O", 0.6839, 0.8501, 0.6675], ["O", 0.5344, 0.3108, 0.66], ["Nb", 0.7062, 0.0589, 0.8862], ["O", 0.6825, 0.8481, 0.9644], ["O", 0.1989, 0.8409, 0.9657], ["O", 0.8181, 0.5727, 0.7522], ["O", 0.8679, 0.869, 0.9177], ["O", 0.7261, 0.8078, 0.8246], ["Nb", 0.4884, 0.1493, 0.6368], ["O", 0.3185, 0.0053, 0.9168], ["Sr", 0.1634, 0.1439, 0.6483], ["O", 0.9723, 0.0121, 0.6126], ["O", 0.4123, 0.2174, 0.8628], ["O", 0.9999, 0.9976, 0.9661], ["O", 0.2686, 0.9528, 0.7412]]}, "structure_after_r2scan": {"lattice_angstrom": [[9.228, 5.328, 0.0], [-9.228, 5.328, 0.0], [0.0, 0.0, 47.57]], "sites_fractional": [["Si", 0.0015, 0.5028, 0.5768], ["Si", 0.1666, 0.8349, 0.5741], ["Si", 0.9939, 0.0013, 0.578], ["Si", 0.169, 0.3369, 0.5768], ["Si", 0.3302, 0.6645, 0.575], ["Si", 0.334, 0.1666, 0.5759], ["Si", 0.4982, 0.4989, 0.577], ["Si", 0.6664, 0.8359, 0.577], ["Si", 0.4997, 0.0009, 0.5746], ["Si", 0.6629, 0.3294, 0.5758], ["Si", 0.8359, 0.6674, 0.5777], ["Si", 0.8352, 0.1695, 0.575], ["C", 0.1653, 0.6675, 0.5622], ["C", 0.3332, 0.0012, 0.5622], ["C", 0.1655, 0.1666, 0.5648], ["C", 0.3331, 0.4999, 0.5624], ["C", 0.4991, 0.8327, 0.5633], ["C", 0.4987, 0.3324, 0.5628], ["C", 0.6687, 0.6688, 0.5647], ["C", 0.8316, 0.0009, 0.5628], ["C", 0.6675, 0.1666, 0.5622], ["C", 0.832, 0.4992, 0.5642], ["C", 0.9984, 0.836, 0.5637], ["C", 0.0022, 0.3365, 0.5633], ["Si", 0.166, 0.6662, 0.5229], ["Si", 0.3334, 0.0004, 0.5227], ["Si", 0.1664, 0.1666, 0.5238], ["Si", 0.333, 0.4995, 0.5232], ["Si", 0.5001, 0.833, 0.5232], ["Si", 0.4996, 0.333, 0.5232], ["Si", 0.6674, 0.6672, 0.524], ["Si", 0.8329, 0.9996, 0.5232], ["Si", 0.6669, 0.1666, 0.5228], ["Si", 0.833, 0.4999, 0.5237], ["Si", 0.9989, 0.8338, 0.5235], ["Si", 0.0007, 0.3344, 0.5233], ["C", 0.1667, 0.5, 0.51], ["C", 0.3333, 0.8333, 0.51], ["C", 0.1667, 1.0, 0.51], ["C", 0.3333, 0.3333, 0.51], ["C", 0.5, 0.6667, 0.51], ["C", 0.5, 0.1667, 0.51], ["C", 0.6667, 0.5, 0.51], ["C", 0.8333, 0.8333, 0.51], ["C", 0.6667, 1.0, 0.51], ["C", 0.8333, 0.3333, 0.51], ["C", 0.0, 0.6667, 0.51], ["C", 0.0, 0.1667, 0.51], ["Si", 0.1667, 0.5, 0.4702], ["Si", 0.3333, 0.8333, 0.4702], ["Si", 0.1667, 1.0, 0.4702], ["Si", 0.3333, 0.3333, 0.4702], ["Si", 0.5, 0.6667, 0.4702], ["Si", 0.5, 0.1667, 0.4702], ["Si", 0.6667, 0.5, 0.4702], ["Si", 0.8333, 0.8333, 0.4702], ["Si", 0.6667, 1.0, 0.4702], ["Si", 0.8333, 0.3333, 0.4702], ["Si", 0.0, 0.6667, 0.4702], ["Si", 0.0, 0.1667, 0.4702], ["C", 0.1667, 0.6667, 0.457], ["C", 0.3333, 0.0, 0.457], ["C", 0.1667, 0.1667, 0.457], ["C", 0.3333, 0.5, 0.457], ["C", 0.5, 0.8333, 0.457], ["C", 0.5, 0.3333, 0.457], ["C", 0.6667, 0.6667, 0.457], ["C", 0.8333, 0.0, 0.457], ["C", 0.6667, 0.1667, 0.457], ["C", 0.8333, 0.5, 0.457], ["C", 0.0, 0.8333, 0.457], ["C", 0.0, 0.3333, 0.457], ["Si", 0.1667, 0.6667, 0.4173], ["Si", 0.3333, 0.0, 0.4173], ["Si", 0.1667, 0.1667, 0.4173], ["Si", 0.3333, 0.5, 0.4173], ["Si", 0.5, 0.8333, 0.4173], ["Si", 0.5, 0.3333, 0.4173], ["Si", 0.6667, 0.6667, 0.4173], ["Si", 0.8333, 0.0, 0.4173], ["Si", 0.6667, 0.1667, 0.4173], ["Si", 0.8333, 0.5, 0.4173], ["Si", 0.0, 0.8333, 0.4173], ["Si", 0.0, 0.3333, 0.4173], ["C", 1.0, 0.5, 0.4042], ["C", 0.1667, 0.8333, 0.4042], ["C", 0.0, 0.0, 0.4042], ["C", 0.1667, 0.3333, 0.4042], ["C", 0.3333, 0.6667, 0.4042], ["C", 0.3333, 0.1667, 0.4042], ["C", 0.5, 0.5, 0.4042], ["C", 0.6667, 0.8333, 0.4042], ["C", 0.5, 1.0, 0.4042], ["C", 0.6667, 0.3333, 0.4042], ["C", 0.8333, 0.6667, 0.4042], ["C", 0.8333, 0.1667, 0.4042], ["Si", 1.0, 0.5, 0.3644], ["Si", 0.1667, 0.8333, 0.3644], ["Si", 0.0, 0.0, 0.3644], ["Si", 0.1667, 0.3333, 0.3644], ["Si", 0.3333, 0.6667, 0.3644], ["Si", 0.3333, 0.1667, 0.3644], ["Si", 0.5, 0.5, 0.3644], ["Si", 0.6667, 0.8333, 0.3644], ["Si", 0.5, 1.0, 0.3644], ["Si", 0.6667, 0.3333, 0.3644], ["Si", 0.8333, 0.6667, 0.3644], ["Si", 0.8333, 0.1667, 0.3644], ["C", 0.1667, 0.6667, 0.3511], ["C", 0.3333, 0.0, 0.3511], ["C", 0.1667, 0.1667, 0.3511], ["C", 0.3333, 0.5, 0.3511], ["C", 0.5, 0.8333, 0.3511], ["C", 0.5, 0.3333, 0.3511], ["C", 0.6667, 0.6667, 0.3511], ["C", 0.8333, 0.0, 0.3511], ["C", 0.6667, 0.1667, 0.3511], ["C", 0.8333, 0.5, 0.3511], ["C", 0.0, 0.8333, 0.3511], ["C", 0.0, 0.3333, 0.3511], ["H", 0.1667, 0.6667, 0.3286], ["H", 0.3333, 0.0, 0.3286], ["H", 0.1667, 0.1667, 0.3286], ["H", 0.3333, 0.5, 0.3286], ["H", 0.5, 0.8333, 0.3286], ["H", 0.5, 0.3333, 0.3286], ["H", 0.6667, 0.6667, 0.3286], ["H", 0.8333, 0.0, 0.3286], ["H", 0.6667, 0.1667, 0.3286], ["H", 0.8333, 0.5, 0.3286], ["H", 0.0, 0.8333, 0.3286], ["H", 0.0, 0.3333, 0.3286], ["Si", 0.0021, 0.504, 0.9985], ["Si", 0.1743, 0.8318, 0.9993], ["Si", 0.0025, 0.9988, 0.0018], ["Si", 0.1609, 0.3288, 0.999], ["Si", 0.3327, 0.6624, 0.9987], ["Si", 0.333, 0.1657, 0.0013], ["Si", 0.4981, 0.4978, 0.0009], ["Si", 0.6673, 0.834, 0.0002], ["Si", 0.5005, 0.0024, 0.9992], ["Si", 0.6665, 0.3345, 0.9991], ["Si", 0.829, 0.6632, 0.0002], ["Si", 0.8352, 0.1649, 1.0], ["C", 0.1692, 0.6652, 0.0133], ["C", 0.3358, 0.0011, 0.0136], ["C", 0.1671, 0.1655, 0.0135], ["C", 0.3313, 0.4963, 0.0128], ["C", 0.5002, 0.8345, 0.0117], ["C", 0.5007, 0.3325, 0.0133], ["C", 0.6649, 0.6669, 0.0132], ["C", 0.8344, 0.9985, 0.0138], ["C", 0.6678, 0.1677, 0.0119], ["C", 0.8317, 0.4991, 0.0127], ["C", 0.0009, 0.8296, 0.0121], ["C", 0.998, 0.3338, 0.0127], ["Si", 0.1671, 0.6659, 0.0525], ["Si", 0.3339, 0.9999, 0.0529], ["Si", 0.1668, 0.1667, 0.053], ["Si", 0.3323, 0.4991, 0.0525], ["Si", 0.4996, 0.8336, 0.0523], ["Si", 0.5003, 0.3331, 0.053], ["Si", 0.6662, 0.6668, 0.053], ["Si", 0.8334, 0.9998, 0.0532], ["Si", 0.6669, 0.1673, 0.0524], ["Si", 0.8329, 0.4994, 0.0526], ["Si", 0.0002, 0.832, 0.0525], ["Si", 0.9998, 0.3339, 0.0524], ["C", 0.1667, 0.5, 0.066], ["C", 0.3333, 0.8333, 0.066], ["C", 0.1667, 1.0, 0.066], ["C", 0.3333, 0.3333, 0.066], ["C", 0.5, 0.6667, 0.066], ["C", 0.5, 0.1667, 0.066], ["C", 0.6667, 0.5, 0.066], ["C", 0.8333, 0.8333, 0.066], ["C", 0.6667, 1.0, 0.066], ["C", 0.8333, 0.3333, 0.066], ["C", 0.0, 0.6667, 0.066], ["C", 0.0, 0.1667, 0.066], ["Si", 0.1667, 0.5, 0.1059], ["Si", 0.3333, 0.8333, 0.1059], ["Si", 0.1667, 1.0, 0.1059], ["Si", 0.3333, 0.3333, 0.1059], ["Si", 0.5, 0.6667, 0.1059], ["Si", 0.5, 0.1667, 0.1059], ["Si", 0.6667, 0.5, 0.1059], ["Si", 0.8333, 0.8333, 0.1059], ["Si", 0.6667, 1.0, 0.1059], ["Si", 0.8333, 0.3333, 0.1059], ["Si", 0.0, 0.6667, 0.1059], ["Si", 0.0, 0.1667, 0.1059], ["C", 0.1667, 0.6667, 0.1191], ["C", 0.3333, 0.0, 0.1191], ["C", 0.1667, 0.1667, 0.1191], ["C", 0.3333, 0.5, 0.1191], ["C", 0.5, 0.8333, 0.1191], ["C", 0.5, 0.3333, 0.1191], ["C", 0.6667, 0.6667, 0.1191], ["C", 0.8333, 0.0, 0.1191], ["C", 0.6667, 0.1667, 0.1191], ["C", 0.8333, 0.5, 0.1191], ["C", 0.0, 0.8333, 0.1191], ["C", 0.0, 0.3333, 0.1191], ["Si", 0.1667, 0.6667, 0.1588], ["Si", 0.3333, 0.0, 0.1588], ["Si", 0.1667, 0.1667, 0.1588], ["Si", 0.3333, 0.5, 0.1588], ["Si", 0.5, 0.8333, 0.1588], ["Si", 0.5, 0.3333, 0.1588], ["Si", 0.6667, 0.6667, 0.1588], ["Si", 0.8333, 0.0, 0.1588], ["Si", 0.6667, 0.1667, 0.1588], ["Si", 0.8333, 0.5, 0.1588], ["Si", 0.0, 0.8333, 0.1588], ["Si", 0.0, 0.3333, 0.1588], ["C", 1.0, 0.5, 0.1719], ["C", 0.1667, 0.8333, 0.1719], ["C", 0.0, 0.0, 0.1719], ["C", 0.1667, 0.3333, 0.1719], ["C", 0.3333, 0.6667, 0.1719], ["C", 0.3333, 0.1667, 0.1719], ["C", 0.5, 0.5, 0.1719], ["C", 0.6667, 0.8333, 0.1719], ["C", 0.5, 1.0, 0.1719], ["C", 0.6667, 0.3333, 0.1719], ["C", 0.8333, 0.6667, 0.1719], ["C", 0.8333, 0.1667, 0.1719], ["Si", 1.0, 0.5, 0.2117], ["Si", 0.1667, 0.8333, 0.2117], ["Si", 0.0, 0.0, 0.2117], ["Si", 0.1667, 0.3333, 0.2117], ["Si", 0.3333, 0.6667, 0.2117], ["Si", 0.3333, 0.1667, 0.2117], ["Si", 0.5, 0.5, 0.2117], ["Si", 0.6667, 0.8333, 0.2117], ["Si", 0.5, 1.0, 0.2117], ["Si", 0.6667, 0.3333, 0.2117], ["Si", 0.8333, 0.6667, 0.2117], ["Si", 0.8333, 0.1667, 0.2117], ["C", 0.1667, 0.6667, 0.225], ["C", 0.3333, 0.0, 0.225], ["C", 0.1667, 0.1667, 0.225], ["C", 0.3333, 0.5, 0.225], ["C", 0.5, 0.8333, 0.225], ["C", 0.5, 0.3333, 0.225], ["C", 0.6667, 0.6667, 0.225], ["C", 0.8333, 0.0, 0.225], ["C", 0.6667, 0.1667, 0.225], ["C", 0.8333, 0.5, 0.225], ["C", 0.0, 0.8333, 0.225], ["C", 0.0, 0.3333, 0.225], ["H", 0.1667, 0.6667, 0.2475], ["H", 0.3333, 0.0, 0.2475], ["H", 0.1667, 0.1667, 0.2475], ["H", 0.3333, 0.5, 0.2475], ["H", 0.5, 0.8333, 0.2475], ["H", 0.5, 0.3333, 0.2475], ["H", 0.6667, 0.6667, 0.2475], ["H", 0.8333, 0.0, 0.2475], ["H", 0.6667, 0.1667, 0.2475], ["H", 0.8333, 0.5, 0.2475], ["H", 0.0, 0.8333, 0.2475], ["H", 0.0, 0.3333, 0.2475], ["Nb", 0.8757, 0.5738, 0.7102], ["O", 0.8561, 0.6703, 0.6129], ["O", 0.6045, 0.8687, 0.8975], ["Sr", 0.3125, 0.4618, 0.9355], ["O", 0.4992, 0.3158, 0.918], ["O", 0.8689, 0.589, 0.6693], ["Sr", 0.8722, 0.3398, 0.9327], ["Sr", 0.4751, 0.3231, 0.7084], ["O", 0.2031, 0.1224, 0.7098], ["Nb", 0.1947, 0.4977, 0.6385], ["O", 0.7853, 0.965, 0.7285], ["O", 0.6893, 0.9665, 0.7849], ["O", 0.5084, 0.494, 0.9663], ["O", 0.4838, 0.8115, 0.713], ["O", 0.033, 0.5572, 0.7135], ["O", 0.6327, 0.0364, 0.8451], ["O", 0.17, 0.671, 0.6537], ["O", 0.8646, 0.0417, 0.8591], ["O", 0.0356, 0.2393, 0.7478], ["O", 0.5272, 0.2343, 0.7521], ["Sr", 0.9233, 0.2517, 0.7046], ["O", 0.6699, 0.8527, 0.6122], ["O", 0.648, 0.3064, 0.6101], ["O", 0.3424, 0.6556, 0.9649], ["O", 0.1276, 0.5306, 0.8429], ["Nb", 0.7205, 0.3449, 0.76], ["Sr", 0.6362, 0.5891, 0.6469], ["Sr", 0.6465, 0.278, 0.847], ["O", 0.6847, 0.0922, 0.6538], ["Nb", 0.8482, 0.9808, 0.9441], ["O", 0.7791, 0.2053, 0.754], ["Sr", 0.3685, 0.8065, 0.9286], ["O", 0.5024, 0.0198, 0.9636], ["O", 0.9991, 0.9761, 0.7647], ["Nb", 0.7516, 0.9794, 0.8246], ["O", 0.9192, 0.6401, 0.8512], ["Nb", 0.4559, 0.3807, 0.8806], ["O", 0.6206, 0.1401, 0.906], ["Nb", 0.8968, 0.0872, 0.7659], ["O", 0.5695, 0.5689, 0.9111], ["O", 0.8833, 0.3427, 0.873], ["Nb", 0.6526, 0.8053, 0.7059], ["O", 0.3181, 0.6552, 0.6091], ["Nb", 0.4512, 0.136, 0.9389], ["O", 0.4953, 0.0081, 0.6091], ["Nb", 0.1149, 0.9696, 0.7342], ["Sr", 0.8236, 0.3597, 0.645], ["O", 0.8057, 0.6491, 0.9652], ["O", 0.3547, 0.5506, 0.6598], ["O", 0.8316, 0.1443, 0.9656], ["O", 0.1623, 0.8352, 0.6086], ["Nb", 0.8042, 0.0252, 0.6374], ["Sr", 0.7898, 0.6229, 0.809], ["O", 0.9368, 0.1316, 0.8056], ["Sr", 0.2396, 0.7937, 0.6979], ["O", 0.7207, 0.3684, 0.7986], ["O", 0.3423, 0.1651, 0.9663], ["Nb", 0.0344, 0.7236, 0.6377], ["Sr", 0.0231, 0.7569, 0.9335], ["O", 0.9986, 0.5177, 0.965], ["O", 0.0112, 0.5132, 0.6117], ["O", 0.601, 0.4926, 0.8541], ["O", 0.1218, 0.6332, 0.9005], ["O", 0.8437, 0.1744, 0.6097], ["O", 0.1463, 0.3128, 0.9656], ["Sr", 0.4581, 0.8262, 0.644], ["O", 0.6374, 0.6242, 0.7087], ["O", 0.8699, 0.1174, 0.9128], ["O", 0.7389, 0.3703, 0.7113], ["O", 0.8046, 0.531, 0.9141], ["O", 0.3392, 0.1555, 0.6116], ["O", 0.0765, 0.8708, 0.6605], ["O", 0.6567, 0.3365, 0.9629], ["O", 0.2866, 0.3879, 0.8821], ["Sr", 0.078, 0.2848, 0.8512], ["O", 0.385, 0.0078, 0.662], ["Nb", 0.0123, 0.5482, 0.8683], ["O", 0.0462, 0.3773, 0.6625], ["Sr", 0.7546, 0.7327, 0.8774], ["O", 0.4922, 0.4909, 0.6101], ["O", 0.9338, 0.0846, 0.6661], ["O", 0.1714, 0.346, 0.6118], ["Nb", 0.6599, 0.5087, 0.9388], ["Sr", 0.5208, 0.9864, 0.7533], ["O", 0.9906, 0.7968, 0.7156], ["O", 0.6812, 0.836, 0.6675], ["O", 0.5357, 0.307, 0.6603], ["Nb", 0.7114, 0.0535, 0.8871], ["O", 0.6827, 0.8455, 0.9648], ["O", 0.1993, 0.8387, 0.9662], ["O", 0.8122, 0.5516, 0.7526], ["O", 0.8742, 0.8678, 0.9183], ["O", 0.7201, 0.7954, 0.827], ["Nb", 0.4826, 0.1494, 0.6354], ["O", 0.3175, 0.0005, 0.9173], ["Sr", 0.1579, 0.1242, 0.6489], ["O", 0.973, 0.0071, 0.6125], ["O", 0.4086, 0.2123, 0.8637], ["O", 0.9988, 0.9959, 0.9666], ["O", 0.2609, 0.9327, 0.7432]]}, "definitions": "The barrier for holes is the channel's valence edge less the insulator's, and that for electrons is the insulator's conduction edge less the channel's. By our own rule, the glass's valence edge passes over one filled level for every 20 anions, which in oxides usually puts it 0.2 to 0.7 eV under the highest, and with nitrogen can put it further. Its conduction edge passes over up to as many empty levels that are spread over fewer than ten atoms.", "run_times": ["r²SCAN and HSE06 on the channel's crystal (8 atoms): 8 s on 16 vCPUs (Intel Xeon).", "melt, quench and vibrations of the glass with PET-MAD, 6 runs (99 atoms): 1,498 to 3,215 s each on 4 vCPUs (AMD EPYC).", "r²SCAN relaxation of the glass in the DFT code, 6 runs (99 atoms): 225 to 737 s each on 16 vCPUs (AMD EPYC, Intel Xeon).", "levels of the glass in the DFT code, once with HSE06 and twice with dielectric-dependent PBE0, 6 runs (99 atoms): 317 to 440 s each on 16 vCPUs (AMD EPYC, Intel Xeon).", "melt and quench of the insulator on the channel with PET-MAD, 10 runs (268 atoms): 671 to 1,529 s each on 16 vCPUs (AMD EPYC, Intel Xeon).", "r²SCAN relaxation of the stack in the DFT code, 10 runs (364 atoms): 271 to 565 s each on 16 vCPUs (AMD EPYC, Intel Xeon)."]}